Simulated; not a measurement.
{"formula": "UMo2O8", "space_group": "Pban", "property": "band gap", "method": {"name": "HSE06, without phonons or spin–orbit coupling", "program": "dft", "known_error": "We have no test on such magnets, and in our tests on four magnetic dioxides of actinides HSE06 missed the measured gap by 0.3 eV on average."}, "notes": ["Whether the gap is direct is judged in the zone of the magnetic cell, which is twice as large as the crystal's primitive cell and folds its bands.", "Spin–orbit coupling, which is left out, splits a partly filled f shell, and may change this gap markedly.", "An atomic sphere holds only a third to three quarters of a 4d or 5d ion's spin.", "The remaining notes are on the crystal's structure and ground state.", "The ground state's moments on uranium are the spins alone, without the orbital moments that spin–orbit coupling brings. The real moments on uranium, and their order, may be quite different, or they may vanish.", "r²SCAN+U can choose the wrong magnetic order, or give one to a crystal that really has none."], "caution": "Some of these results are doubtful; see the notes after them.", "structure": {"origin_choice": 2, "cell": {"a": 7.34, "b": 20.141, "c": 4.132}, "sites": [["U", "4i", 0.25, 0.0131, 0], ["Mo", "8m", 0.0025, 0.6607, 0.0943], ["O", "4g", 0.05, 0.25, 0], ["O", "4i", 0.25, 0.1334, 0], ["O", "4i", 0.25, 0.6733, 0], ["O", "4j", 0.25, 0.0146, 0.5], ["O", "8m", 0.0026, 0.6597, 0.5051], ["O", "8m", 0.0373, 0.5635, 0.0078]], "relaxed_in": "r²SCAN+U (U = 1 eV on uranium and 2.7 eV on Mo)", "starting_structure": "a measured one from the Crystallography Open Database"}, "values": {"band_gap_eV": 1.23, "gap_type": "indirect", "least_direct_gap_eV": 1.36, "band_gap_with_spin_orbit_eV": null, "sizes_of_the_largest_moments_within_atomic_spheres_μB": {"U": 0.89, "Mo": 0.13}}, "ground_state": {"method": "r²SCAN+U", "program": "dft", "energy_above_hull_meV_per_atom": 0, "band_gap_eV": 1.06, "band_gap_with_spin_orbit_eV": 1.01, "magnetic_order": "antiferromagnetic"}, "notes_on_the_results": {"notes": ["HSE06 can hold up moments and open a false gap in a compound of a 4d or 5d metal that is really a metal, as many ruthenates and molybdates are.", "HSE06 with spin–orbit coupling isn't set up here for magnets. The change that the coupling makes in r²SCAN+U would leave a gap of 1.19 eV, but what it does to this partly filled shell there needn't hold in HSE06."]}, "run_times": {"this_property": ["HSE06 single point with band energies, 2 runs (88 atoms, 4 k-points, bands at 1 k-point, spin-polarised): 37 to 45 min each on 32 vCPUs (AMD EPYC).", "PBEsol+U single point, 2 runs (88 atoms, 4 k-points, spin-polarised): 36 to 71 s each on 16 vCPUs (AMD EPYC).", "PBEsol+U search for the lowest filling of the orbitals (88 atoms, 4 k-points, spin-polarised, light settings): 7.8 min on 16 vCPUs (AMD EPYC).", "Together these used 46 vCPU-hours."]}}